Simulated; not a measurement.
{"fragment": "COH", "formula": "CHO", "face": "Ir(111)", "about": "Part of a network of reactions for the thermal atomic layer deposition of Ir on itself. The slab was cut from the crystal at rev-vdW-DF2's lattice (a = 3.859 Å), and is 11.1 Å thick, with its lowest 67% of atoms held. In rev-vdW-DF2's tests of this slab with Cl, CO and an adatom, a finer k-mesh than the energies' moved an energy of adsorption by up to 0.02 eV (1.0%), a wider cell (where the site was the same) by 0.05 eV (2.3%), and more held layers by 0.06 eV (2.9%), where the percentages are of those energies' mean size.", "method": "Plane-wave PAW DFT. rev-vdW-DF2 made the structures and vibrations, from starts that learned potentials proposed, and r²SCAN+rVV10, optB88-vdW and RPBE are single points on those structures. optB88-vdW is close kin to rev-vdW-DF2, so their agreement shows little, and RPBE has no dispersion, so it binds large fragments too weakly. A star marks what is adsorbed. Each fragment is alone in its cell on a clean face, where a film that grows is crowded and rough. Energies are electronic, with no zero-point energy unless they say so. The slab is Ir96, with its lowest 64 atoms held, in a cell of 1.03 nm² by 27.5 Å, with a dipole correction. Its k-mesh is 2×2 shifted for structures and 3×3 shifted for energies, which are extrapolated from a Gaussian smearing of 0.2 eV. Each energy had a search for lower electronic states. rev-vdW-DF2's also tested for a magnet, and the other methods have spin only where it found one. Free molecules and solids were relaxed in rev-vdW-DF2 too, in cells and meshes of their own, and each method has one cutoff for them and the slab. Atoms count as bonded within 1.22 times the sum of their covalent radii plus 0.1 Å, and hollows of different stacking aren't told apart. Wavenumbers are with the slab held still, so by the reduced mass the stretch of a bond to one of its atoms is too low, by up to about half where that atom is much the lighter.", "search": "The learned potential PET-MAD relaxed 40 starts, which were made by docking it at random sites. It then tried 16 changes to the lowest. Another learned potential relaxed 48 more starts. DFT relaxed 3 of the proposed structures.", "known_errors": ["Against 9 binding energies of H, O and small molecules on Ru, Rh and Ir, derived from measurements, the mean absolute error was 0.33 eV (29% of the mean size) in rev-vdW-DF2, 0.49 (43%) in r²SCAN+rVV10, 0.33 (29%) in optB88-vdW and 0.29 (25%) in RPBE. In rev-vdW-DF2, all of them were too strong. RPBE's error is mostly that of NH₃ and two alkanes, which it binds too weakly or not at all. In rev-vdW-DF2, 7 differences between them of over 0.2 eV (0.61 on average) were 25% off, and 100% had the right sign. So rev-vdW-DF2 missed our pass mark (0.2 eV and 25%, with differences under 50% off and 85% right in sign). Trends between faces are barely tested. No measured case had a halogen, a precursor or a large ligand, or was on Mo or a compound.", "A random 75 early fragments were searched again, about three times as hard and from another seed. In rev-vdW-DF2 that found a state over 0.1 eV lower (3% of a mean formation energy) in 6 of them, by at most 0.8 eV. The larger ones among them had had about 50 to 65 starts on PET-MAD, where later ones have 112."], "formation_energy_eV": {"reaction": "CH4(g) + H2O(g) → COH* + 2.5 H2(g)", "rev-vdW-DF2": 0.77, "r²SCAN+rVV10": 0.82, "optB88-vdW": 0.83, "RPBE": 1.4, "range": "0.63 eV, 66% of their mean size (0.06 eV without RPBE)", "signs": "agree"}, "in_rev-vdW-DF2": {"bonded": "C to 3 Ir", "bonds_to_the_slab_Å": {"C1–Ir(s)": [2.01, 2.03, 2.06]}, "own_bonds_Å": {"C1–O2": 1.34, "O2–H3": 0.98}, "bader_charge_e": -0.21, "bader_charges_e": {"C1": 0.27, "O2": -1.07, "H3": 0.58}, "work_function_eV": {"clean": 5.75, "with_it": 5.39}, "d_band_centre_of_the_bonded_atoms_when_clean_eV": -2.13, "largest_move_of_a_slab_atom_Å": 0.1, "wavenumbers_cm-1": "119 172 179 402 434 478 1122 1246 3553", "poses_and_their_eV_above_it_on_the_structures_mesh": [["C to 3 Ir", 0.0], ["C to 3 Ir", 0.13]], "structure_Å": "C1 0.00 0.00 1.30; O2 -0.02 0.02 2.64; H3 0.14 -0.88 2.98; Ir(s) -1.43 -0.83 0.08; Ir(s) 1.39 -0.84 0.08; Ir(s) -0.03 1.60 0.09"}, "run_times": ["a search for a fragment's poses with the learned potential PET-MAD (99 atoms): 173 s on 16 vCPUs (AMD EPYC).", "relaxations with a learned potential, and not DFT (99 atoms): 4 s on one shared H100.", "rev-vdW-DF2 relaxation of a slab, 4 runs (96 to 99 atoms): 58 to 116 s each on 16 vCPUs (AMD EPYC).", "rev-vdW-DF2 single point on a slab, with a search for lower electronic states, 3 runs (96 to 99 atoms): 30 to 457 s each on 16 vCPUs (AMD EPYC).", "r²SCAN+rVV10 single point on a slab, with a search for lower electronic states, 2 runs (96 to 99 atoms): 206 to 214 s each on 16 vCPUs (AMD EPYC).", "optB88-vdW single point on a slab, with a search for lower electronic states, 2 runs (96 to 99 atoms): 52 to 66 s each on 16 vCPUs (AMD EPYC).", "RPBE single point on a slab, with a search for lower electronic states, 2 runs (96 to 99 atoms): 39 to 43 s each on 16 vCPUs (AMD EPYC).", "rev-vdW-DF2 force constants of an adsorbate by finite differences in the DFT code (99 atoms): 366 s on 16 vCPUs (AMD EPYC)."]}